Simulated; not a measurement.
{"formula": "Ti4C2SbTe", "space_group": "P-6m2", "property": "orbital make-up of the electronic states", "method": {"name": "r²SCAN, with Löwdin's projections of the states", "program": "our DFT code", "known_error": "In our tests on 61 crystals, our DFT code and VASP agreed within 0.05 eV on a centre and 1 point on a share nine times in ten, but another choice of orbitals often changes a share by 10 to 60% of itself, and typically moves a centre by 0.1 eV, or by 0.3 for an early metal's d and 0.7 for a metal's p."}, "notes": ["Our DFT code projects the states on free atoms' orbitals, made orthogonal by Löwdin's method, and our own script averages over energy, so counts and shares are approximate.", "A shell's centre is the mean energy of the middle 80% of its filled states, over all its element's atoms, and its marks are the means around their 10% and 90% points. Its count includes its share of the bonds, so a formally empty shell has one too.", "Energies are from the Fermi level, and states are counted down to −17 eV. A shell may have gaps between its marks, so its centre is a mean and needn't be a level. Weight in a distant band can pull a mark far out, and the centre too.", "Densities of states are of both spins, and are converged to about 5%, except beside narrow peaks and in dips. Those at the Fermi level are averaged over about 0.1 eV, so beside a steep edge they take in its tail.", "The rest of the states lies in shells that aren't named, such as most elements' outer s, or in no orbital, as between the atoms. Most metals' empty p shells aren't projected on, so their neighbours' counts and shares take in part of that weight.", "These states are calculated without spin–orbit coupling, which would split Sb 5p and Te 5p."], "structure": {"cell": {"a": 3.298, "c": 12.763}, "sites": [["Ti", "2g", 0, 0, 0.3372], ["Ti", "2h", "1/3", "2/3", 0.1707], ["C", "2i", "2/3", "1/3", 0.2539], ["Sb", "1a", 0, 0, 0], ["Te", "1d", "1/3", "2/3", 0.5]], "relaxed_in": "r²SCAN", "starting_structure": "a calculated one from the Open Quantum Materials Database"}, "values": {"filled_shells": {"Ti 3d": {"electrons_per_atom": 2.9, "centre_eV": -2.59, "lower_mark_eV": null, "upper_mark_eV": -0.4}, "C 2p": {"electrons_per_atom": 3.4, "centre_eV": -3.53, "lower_mark_eV": -5.0, "upper_mark_eV": -2.6}, "Sb 5s": {"electrons_per_atom": 1.6, "centre_eV": -9.98, "lower_mark_eV": -12.2, "upper_mark_eV": -5.6}, "Sb 5p": {"electrons_per_atom": 3.6, "centre_eV": -3.7, "lower_mark_eV": null, "upper_mark_eV": -1.1}, "Te 5s": {"electrons_per_atom": 1.7, "centre_eV": -12.7, "lower_mark_eV": -14.4, "upper_mark_eV": -8.8}, "Te 5p": {"electrons_per_atom": 4.4, "centre_eV": -4.47, "lower_mark_eV": null, "upper_mark_eV": -1.4}}, "states_at_the_fermi_level_per_eV_per_atom": 0.51, "mean_states_per_eV_per_atom_in_ranges_from_the_fermi_level": {"−1.5 to 0 eV": 0.44, "−0.3 to 0 eV": 0.47, "0 to 0.3 eV": 0.56, "0 to 1.5 eV": 0.67}, "shares_at_the_fermi_level_percent": {"Ti 3d": 78, "Sb 5p": 13, "C 2p": 3, "Te 5p": 2, "the rest": 3}, "states_at_the_fermi_level_per_eV_per_atom_of_its_element": {"Ti 3d": 0.81, "C 2p": 0.062, "Sb 5s": 0.018, "Sb 5p": 0.54, "Te 5s": 0.01, "Te 5p": 0.097}}, "ground_state": {"method": "r²SCAN", "program": "our DFT code", "energy_above_hull_meV_per_atom": 63, "magnetic_order": "none"}, "notes_on_the_results": {"notes": ["Part of Ti 3d lies far down, among the s bands, which pull its lower mark down to −7.0 eV, so that isn't given as a value.", "Part of Sb 5p lies far down, among the s bands, which pull its lower mark down to −7.1 eV, so that isn't given as a value.", "Part of Te 5p lies far down, among the s bands, which pull its lower mark down to −7.1 eV, so that isn't given as a value.", "Within 1.5 eV of the Fermi level the density of states, per eV and atom and averaged over about 0.1 eV, is highest (1.10) at the upper end of that range. Within 1.5 eV of the Fermi level it is lowest (0.34) at the lower end of that range."]}, "run_times": {"this_property": ["Our DFT code, r²SCAN single point with density of states (8 atoms, 432 k-points, 3,174-point k-mesh for the density of states): 45 s on 4 vCPUs (AMD EPYC)."]}}